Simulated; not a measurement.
{"material": "amorphous Ta₆₄Si₁₈Hf₁₂Ti₆ oxide", "family": "amorphous high-κ oxides", "design": {"base": "Ta", "second": "Hf", "second_percent": 12, "third": "Ti", "third_percent": 6, "fourth": "Si", "fourth_percent": 18, "nitrogen": 0}, "nominal_atomic_percent": {"Hf": 3.61, "O": 69.88, "Si": 5.42, "Ta": 19.28, "Ti": 1.81}, "method": "One cell of this glass, which learned potentials quenched from the melt and DFT then relaxed. One cell's values scatter about the glass's. Springs kept the hot anions from pairing. So fast a quench leaves more disorder than a real glass has, and the composition may really crystallise or unmix. VASP then calculated the cells in r²SCAN+rVV10 at one k-point, without spin. A cell counts as relaxed if no force is over 0.15 eV/Å. A learned potential proposes how the ions follow a strain or a field, and directions in which it slides are pinned. That can leave one cell's modulus a fifth too high. The moduli are Voigt's averages, an upper bound. Neighbours are counted within 1.32 times the cation's usual distance to its three nearest anions, and their means are over the cations. The mean bond length averages each kind of bond's median. The formation energy is from the elements' crystals and molecules, whose runs had their own cutoff and k-meshes, with no correction. The electrons' responses are plain r²SCAN's. The spectrum is of independent electrons on a finer mesh, with the empty bands raised by HSE06's shift. Tauc's line is fitted where α is 30,000 to 200,000 per cm, and no gap is given where it ends well below the cells' lowest transitions. The index is at 633 nm, from ε∞ in a finite field, with that spectrum's dispersion.", "check_against_measurements": {"summary": "Against measurements on dense films and bulk glasses of oxides and oxynitrides, this method's mean error, and its root-mean-square error in a change, were: density 1% low and 5% (45 cases); Young's modulus 18% low and 21% (29 cases); index 1% high and 3% (34 cases); dielectric constant κ 3% low and 37% (76 cases); Tauc gap 13% low and 23% (31 cases, and 1 with no value). Over amorphous materials of all sorts, they were 1% high and 2% for 50 bond lengths, and 1% high and 13% for 53 coordination numbers. No formation energy or thermal conductivity was compared.", "properties": {"density": {"bar": "met", "least_change_taken_as_resolved": "12%"}, "Young's modulus": {"bar": "missed, with an error in a change of 21% (23% among films), against a bar of 11% and 64% for predicting no change", "least_change_taken_as_resolved": "26%"}, "refractive index": {"bar": "missed, with an error in a change of 4.1% among films, against a bar of 3.5% and 19% for predicting no change", "least_change_taken_as_resolved": "7%"}, "dielectric constant κ": {"bar": "missed, with an error in a change of 37% (45% among films), against a bar of 15% and 90% for predicting no change", "least_change_taken_as_resolved": "57%"}, "Tauc gap": {"bar": "missed, with an error in a change of 23%, against a bar of 9% and 39% for predicting no change", "least_change_taken_as_resolved": "26%"}, "mean bond length": {"bar": "missed, with an error in a change of 2.7% among films, against a bar of 2% and 22% for predicting no change", "least_change_taken_as_resolved": "4%"}, "mean coordination number": {"bar": "missed, with an error in a change of 13% (15% among films), against a bar of 10% and 69% for predicting no change", "least_change_taken_as_resolved": "17%"}}}, "atoms_in_the_cell": {"Hf": 4, "O": 72, "Si": 5, "Ta": 20, "Ti": 2}, "density_g_per_cm3": 6.779, "youngs_modulus_gpa": 94.992, "mean_coordination": 5.452, "mean_bond_length_angstrom": 1.933, "formation_energy_ev_per_atom": -3.102, "static_dielectric_constant": 14.913, "refractive_index": 2.029, "tauc_gap_ev": 4.783, "bulk_modulus_gpa": 74.504, "shear_modulus_gpa": 36.89, "electronic_dielectric_constant": 3.963, "hse06_gap_between_levels_at_gamma_ev": 4.719, "failures": [], "structure_from_the_learned_potential": {"cubic_cell_side_angstrom": 11.232, "positions_angstrom": {"Hf": [[5.021, 5.49, 10.357], [2.232, 7.8, 5.56], [6.04, 0.491, 5.771], [9.433, 4.182, 6.336]], "O": [[4.457, 4.755, 6.239], [6.65, 9.475, 0.007], [9.833, 10.655, 3.587], [6.107, 0.723, 0.35], [11.046, 6.523, 9.39], [9.661, 8.342, 10.888], [5.669, 10.248, 2.348], [10.887, 7.002, 2.092], [1.971, 5.074, 7.843], [7.617, 10.932, 6.652], [4.099, 0.778, 4.427], [5.387, 7.33, 3.424], [3.009, 0.057, 2.253], [0.973, 4.288, 10.857], [8.405, 11.054, 1.419], [9.3, 2.757, 10.495], [5.948, 2.462, 5.706], [6.816, 8.274, 7.038], [1.56, 10.075, 10.273], [7.467, 5.727, 2.547], [6.367, 3.879, 10.341], [2.605, 9.547, 4.64], [0.638, 10.505, 1.639], [9.516, 2.077, 3.021], [8.068, 3.89, 4.653], [2.012, 5.632, 5.223], [9.237, 6.25, 6.544], [5.3, 0.645, 7.725], [8.825, 5.743, 0.376], [0.203, 1.753, 9.427], [11.036, 1.695, 0.911], [1.296, 4.976, 2.408], [2.947, 3.21, 4.481], [10.809, 9.045, 8.675], [4.074, 10.277, 0.088], [4.62, 4.329, 0.953], [9.805, 0.065, 10.551], [6.67, 6.26, 5.716], [9.427, 8.852, 6.194], [1.099, 1.348, 3.493], [5.238, 9.889, 5.146], [10.79, 4.611, 4.966], [3.444, 6.195, 1.877], [5.858, 6.57, 0.5], [0.178, 0.043, 7.258], [7.189, 0.459, 4.063], [7.413, 4.414, 6.995], [0.179, 7.294, 5.405], [5.856, 6.21, 8.668], [1.311, 2.678, 6.472], [1.73, 7.369, 3.491], [8.107, 10.074, 9.218], [2.548, 0.28, 8.412], [8.646, 7.609, 8.613], [9.433, 6.92, 4.046], [5.528, 4.492, 3.637], [7.415, 8.843, 4.283], [9.646, 2.177, 6.602], [2.505, 2.816, 1.506], [7.399, 3.263, 1.308], [3.089, 5.52, 10.479], [1.975, 8.804, 7.33], [8.394, 5.146, 9.033], [3.547, 2.91, 7.698], [4.308, 2.19, 10.419], [10.774, 3.98, 8.041], [3.456, 8.866, 2.248], [4.813, 2.112, 2.271], [4.178, 7.547, 5.794], [9.913, 4.805, 2.583], [1.808, 8.034, 0.773], [8.377, 8.585, 1.835]], "Si": [[9.807, 7.448, 5.562], [10.071, 7.803, 9.404], [2.559, 7.52, 2.128], [10.408, 1.539, 10.673], [5.57, 10.437, 0.711]], "Ta": [[9.049, 6.862, 1.991], [2.247, 9.921, 0.766], [10.902, 0.677, 2.549], [8.005, 10.301, 3.173], [11.229, 1.926, 7.507], [2.639, 4.162, 6.234], [5.582, 2.5, 0.657], [5.93, 7.986, 5.214], [6.086, 4.259, 5.463], [3.963, 1.458, 8.667], [7.416, 6.35, 7.674], [5.544, 5.871, 2.285], [3.997, 10.245, 3.629], [2.385, 4.572, 0.882], [8.232, 4.284, 10.613], [8.523, 9.902, 11.068], [1.164, 10.078, 8.364], [8.554, 3.621, 2.865], [3.003, 1.918, 3.159], [0.232, 5.894, 3.701]], "Ti": [[0.716, 4.981, 9.124], [8.212, 9.508, 7.48]]}}, "structure_relaxed_by_dft": {"cubic_cell_side_angstrom": 11.191, "positions_angstrom": {"Hf": [[4.995, 5.479, 10.276], [2.229, 7.773, 5.586], [6.002, 0.486, 5.811], [9.403, 4.137, 6.303]], "O": [[4.44, 4.774, 6.188], [6.591, 9.426, 0.035], [9.777, 10.733, 3.616], [6.072, 0.734, 0.305], [10.969, 6.407, 9.39], [9.531, 8.087, 10.97], [5.653, 10.247, 2.368], [10.924, 7.008, 1.984], [1.928, 5.092, 7.771], [7.587, 10.911, 6.726], [4.073, 0.792, 4.447], [5.378, 7.32, 3.427], [2.979, 0.076, 2.279], [1.015, 4.172, 10.746], [8.279, 11.075, 1.432], [9.194, 2.565, 10.383], [5.889, 2.447, 5.689], [6.814, 8.225, 7.029], [1.526, 10.128, 10.273], [7.505, 5.796, 2.475], [6.3, 3.831, 10.213], [2.588, 9.527, 4.689], [0.611, 10.486, 1.711], [9.454, 2.199, 2.888], [8.046, 3.902, 4.619], [2.011, 5.622, 5.145], [9.183, 6.214, 6.466], [5.253, 0.651, 7.746], [8.857, 5.554, 0.305], [0.161, 1.612, 9.334], [11.044, 1.692, 0.867], [1.293, 5.004, 2.355], [2.977, 3.246, 4.445], [10.767, 8.957, 8.794], [4.036, 10.269, 0.105], [4.597, 4.334, 0.928], [9.834, 11.104, 10.631], [6.657, 6.22, 5.684], [9.404, 8.833, 6.213], [1.087, 1.439, 3.505], [5.22, 9.857, 5.162], [10.771, 4.588, 4.948], [3.467, 6.206, 1.887], [5.886, 6.54, 0.453], [0.11, 11.133, 7.177], [7.148, 0.498, 4.119], [7.376, 4.349, 6.949], [0.207, 7.248, 5.485], [5.818, 6.183, 8.6], [1.33, 2.631, 6.411], [1.704, 7.39, 3.496], [8.116, 9.951, 9.267], [2.465, 0.326, 8.341], [8.613, 7.524, 8.602], [9.542, 6.995, 3.972], [5.604, 4.462, 3.552], [7.399, 8.835, 4.287], [9.623, 2.124, 6.477], [2.498, 2.805, 1.489], [7.343, 3.308, 1.226], [3.066, 5.561, 10.445], [1.961, 8.738, 7.381], [8.389, 5.05, 8.929], [3.528, 2.941, 7.67], [4.218, 2.209, 10.402], [10.725, 3.879, 7.995], [3.441, 8.862, 2.273], [4.815, 2.112, 2.272], [4.176, 7.527, 5.819], [9.891, 4.909, 2.581], [1.813, 8.028, 0.768], [8.401, 8.639, 1.848]], "Si": [[9.79, 7.445, 5.539], [10.005, 7.686, 9.437], [2.549, 7.514, 2.134], [10.373, 1.427, 10.619], [5.529, 10.424, 0.726]], "Ta": [[9.125, 6.87, 1.774], [2.211, 9.924, 0.801], [10.856, 0.759, 2.555], [7.962, 10.315, 3.195], [11.188, 1.847, 7.409], [2.631, 4.151, 6.185], [5.545, 2.507, 0.633], [5.927, 7.962, 5.228], [6.069, 4.239, 5.421], [3.896, 1.473, 8.65], [7.404, 6.288, 7.636], [5.55, 5.885, 2.251], [3.977, 10.217, 3.658], [2.383, 4.566, 0.861], [8.189, 4.139, 10.499], [8.476, 9.796, 11.149], [1.118, 10.031, 8.364], [8.479, 3.751, 2.807], [3.011, 1.933, 3.143], [0.241, 5.917, 3.715]], "Ti": [[0.698, 4.895, 9.062], [8.195, 9.472, 7.51]]}}, "run_times": ["melt and quench on the learned potential PET-MAD-S 1.6 (with VASP's single points, to correct its pressure), 6 runs (96 to 103 atoms): 5,607 to 11,874 s each on 4 vCPUs (AMD EPYC, Intel Xeon).", "r²SCAN+rVV10 relaxation in VASP, 6 runs (96 to 103 atoms): 792 to 3,011 s each on 16 vCPUs (AMD EPYC, Intel Xeon).", "r²SCAN response to a field in VASP, 4 runs (96 to 103 atoms): 2,126 to 3,238 s each on 16 vCPUs (AMD EPYC).", "r²SCAN+rVV10 force constants in VASP, 4 runs (96 to 103 atoms): 618 to 913 s each on 16 vCPUs (AMD EPYC, Intel Xeon).", "r²SCAN+rVV10 elastic constants in VASP, 6 runs (96 to 103 atoms): 1,070 to 2,838 s each on 16 vCPUs (AMD EPYC, Intel Xeon).", "HSE06 levels in VASP, 4 runs (96 to 103 atoms): 243 to 475 s each on 16 vCPUs (AMD EPYC).", "r²SCAN optical spectrum in VASP, 4 runs (96 to 103 atoms): 572 to 997 s each on 16 vCPUs (AMD EPYC).", "r²SCAN response to a field in VASP (again, by damped steps, as the Born charges had missed their sum rule) (103 atoms): 5,249 s on 16 vCPUs (AMD EPYC)."]}